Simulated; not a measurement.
{"formula": "La5Ge2Te", "space_group": "I4/mcm", "property": "a calculation that gave no result", "of": {"calculation": "the analysis of the shells"}, "method": {"name": "the analysis of the shells, for the crystal as relaxed in r²SCAN", "program": "dft"}, "notes": ["The remaining notes are on the crystal's structure and ground state.", "r²SCAN can give a metal moments that are too large, or that the real one lacks, and can choose the wrong order."], "caution": "The crystal's structure or ground state is in some doubt; see the notes after the results.", "structure": {"cell": {"a": 8.337, "c": 14.279}, "sites": [["La", "4c", 0, 0, 0], ["La", "16l", 0.1527, 0.6527, 0.1397], ["Ge", "8h", 0.3493, 0.8493, 0], ["Te", "4a", 0, 0, 0.25]], "relaxed_in": "r²SCAN", "starting_structure": "a calculated one from the Alexandria database"}, "ground_state": {"method": "r²SCAN", "program": "dft", "energy_above_hull_meV_per_atom": 66, "magnetic_order": "ferromagnetic", "kind_of_order_is_decided_in_this_method": false}, "notes_on_the_results": {"notes": ["The DFT code has no result, since this run didn't finish.", "The remaining notes are on the crystal's structure and ground state.", "A distortion to a lower symmetry shifts atoms by up to 0.04 Å, which is averaged out in the structure that is given."]}, "run_times": {"this_calculation": ["r²SCAN single point with density of states, with its SCF unconverged, 3 runs (64 atoms, 192-point k-mesh for the density of states, spin-polarised): from 32 min (48 k-points) to 2.0 h (108 k-points) on 32 vCPUs, summing to 3.2 h.", "r²SCAN single point with density of states, out of memory, 2 runs (64 atoms, 192-point k-mesh for the density of states, spin-polarised): 5 s (48 k-points) and 5 s (108 k-points) on 32 vCPUs (Intel Xeon).", "r²SCAN single point with density of states (64 atoms, 48 k-points, 192-point k-mesh for the density of states, spin-polarised): 69 min on 32 vCPUs (AMD EPYC).", "Together these used 140 vCPU-hours."]}}